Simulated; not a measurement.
{"material": "amorphous Hf₀.₉Sc₀.₁O₁.₉₅ on monolayer MoS₂", "family": "amorphous insulators on monolayer channels", "design": {"channel": "MoS2", "host": "Hf", "guest": "Sc", "share": 0.1, "nitrogen": 0}, "what": "one periodic stack of amorphous Hf₀.₉Sc₀.₁O₁.₉₅ and monolayer MoS₂, with two interfaces", "formula": "Hf34Mo12Sc4H8O78S24", "method": "A stack is periodic, with one perfect trigonal prismatic sheet of 12 formula units between the two faces of a film of the insulator. The film was melted and quenched alone by the learned potential PET-MAD, with every mass set to 25 u, and four hydrogens on each face, which extra anions balance (two H₂O in an oxide). Restraints kept it within 21 Å, the anions apart, and each hydrogen on an anion near its face. That potential, with D3's dispersion, laid the sheet on the film and set the stack's height. Then r²SCAN+rVV10 relaxed its atoms for up to about eight steps at Γ, and r²SCAN at one other k-point lined up the sheet and the film's middle by the potentials at their atoms. The insulator's edges are medians over 6 cells of the glass alone, which PET-MAD quenched and r²SCAN relaxed. They are from PBE0 with 1/ε∞ of exact exchange, in one snapshot of PET-MAD's zero-point and 300 K vibrations. The sheet is cut from the 2H crystal, as r²SCAN+rVV10 relaxes that. Its edges are the free sheet's in HSE06, each moved as spin–orbit coupling moves r²SCAN's. The code is our DFT code, but for the crystal, the spin–orbit shifts and the glass's ε∞, which are VASP's.", "check_against_measurements": {"summary": "This method failed its check, against 20 barriers for holes by photoemission on MoS₂ and WS₂ of one or more layers. A change of insulator was 1.31 eV off (root mean square), where 0.5 was allowed and predicting no change gives 1.28. The values were 1.0 eV off, and the worst, one each of TiO₂ and ZnO, 2.5 eV. Three changes of channel on silica were 0.95 eV off, against 0.57. Six conduction edges by internal photoemission were from 0.4 eV too low to 1.4 eV too high. These figures are from before hydrogen was tethered to the anions in the melt. The channel's gap, which the barrier for electrons subtracts, is unchecked, as are the density, the permittivity and the bonds.", "properties": {}}, "caveats": ["The barriers rest on the dipoles of the film's faces, which the potential and the assumed amount of hydrogen set, and the standard errors leave that out. The potential feels no long-range field, and nothing keeps a film unpolarised. So a stack's barriers are for the film's middle, between faces whose own can differ by 2 eV. An insulator that is grown on a sheet may meet it quite differently, and its screening of the sheet's gap isn't included.", "A stack has a gap if r²SCAN gives it over 0.3 eV at its one k-point. The others are averaged in, and the mean is unsound if they are the majority.", "By our own rule, a cell is partly crystallised if its cations' strongest Bragg peak is over half a perfect crystal's. Glassy ones have 0.15 to 0.4 of it, and some lie between.", "The hybrid's gaps of these glasses can miss those of real films by about 2 eV either way. Silica's is 9.9 eV against a measured 8.9 (Afanas'ev and Stesmans, 2000).", "The quick quench leaves defects in some films, such as molecules of water, or silicon with under four anions."], "against_photoemission": "This very pair wasn't compared. In the check's HfO₂ on multilayer MoS₂, the barrier for holes is 0.19 eV above the median of 2 series of measurements (whose values span 0.2 eV). This design may miss by another amount.", "this_stack": {"electron_barrier_ev": 2.535, "hole_barrier_ev": 1.436, "r2scan_gap_at_one_k_point_ev": 2.107}, "mean_of_all_stacks": {"electron_barrier_ev": 2.398, "hole_barrier_ev": 1.575, "percent_with_a_gap": 100.0}, "partly_crystallised": false, "strongest_bragg_peak_of_the_cations": 0.331, "closest_pair_across_without_hydrogen": {"atoms": "S–O", "angstrom": 2.9}, "hydrogens_on_no_anion": 0, "oxygens_with_two_or_more_hydrogens": 0, "quench_ps": 14.4, "structure_from_learned_potential": {"lattice_angstrom": [[11.0, 0.0, 0.0], [-5.5, 9.526, 0.0], [0.0, 0.0, 24.95]], "sites_fractional": [["Mo", 0.1781, 0.668, 0.0699], ["S", 0.8432, 0.333, 0.0083], ["S", 0.8433, 0.3342, 0.1329], ["Mo", 0.3439, 0.0006, 0.0708], ["S", 0.0106, 0.6673, 0.0076], ["S", 0.0128, 0.6672, 0.1315], ["Mo", 0.1771, 0.1676, 0.071], ["S", 0.843, 0.8338, 0.0083], ["S", 0.8435, 0.8339, 0.1324], ["Mo", 0.3433, 0.5001, 0.0711], ["S", 0.0108, 0.1675, 0.0086], ["S", 0.0098, 0.1677, 0.1331], ["Mo", 0.5097, 0.8342, 0.0708], ["S", 0.1763, 0.4998, 0.009], ["S", 0.1764, 0.5013, 0.1329], ["Mo", 0.5092, 0.3328, 0.071], ["S", 0.1777, 0.0015, 0.0085], ["S", 0.1766, 0.0001, 0.1329], ["Mo", 0.6761, 0.667, 0.0707], ["S", 0.3435, 0.3336, 0.0088], ["S", 0.3434, 0.3338, 0.1335], ["Mo", 0.8432, 0.0011, 0.0707], ["S", 0.5099, 0.6676, 0.0087], ["S", 0.5102, 0.6682, 0.1332], ["Mo", 0.6763, 0.1671, 0.0707], ["S", 0.3446, 0.8352, 0.0081], ["S", 0.3433, 0.834, 0.1329], ["Mo", 0.8442, 0.5003, 0.0702], ["S", 0.5099, 0.1675, 0.0086], ["S", 0.51, 0.167, 0.1332], ["Mo", 0.0107, 0.8335, 0.0703], ["S", 0.6756, 0.4998, 0.0085], ["S", 0.6769, 0.5005, 0.1328], ["Mo", 0.0096, 0.3333, 0.0708], ["S", 0.6763, 0.0008, 0.0083], ["S", 0.6764, 0.0009, 0.1331], ["O", 0.3737, 0.9917, 0.6791], ["Hf", 0.3283, 0.5125, 0.8214], ["Hf", 0.0555, 0.3791, 0.3849], ["O", 0.5396, 0.3934, 0.5928], ["O", 0.6331, 0.1276, 0.7145], ["O", 0.2193, 0.065, 0.4233], ["O", 0.6164, 0.1205, 0.5929], ["O", 0.5349, 0.3106, 0.7202], ["O", 0.7663, 0.0446, 0.6484], ["O", 0.7204, 0.7843, 0.6633], ["Hf", 0.0038, 0.6602, 0.4003], ["O", 0.4552, 0.7381, 0.8042], ["Hf", 0.295, 0.3218, 0.3239], ["O", 0.0912, 0.2057, 0.3619], ["O", 0.5898, 0.6418, 0.3942], ["Hf", 0.0551, 0.4267, 0.7393], ["Hf", 0.3487, 0.3902, 0.5903], ["O", 0.5962, 0.3403, 0.4787], ["O", 0.0035, 0.0376, 0.6713], ["Hf", 0.0841, 0.2683, 0.51], ["Hf", 0.2077, 0.0457, 0.6576], ["Hf", 0.5354, 0.9688, 0.6523], ["O", 0.4405, 0.7602, 0.402], ["O", 0.5312, 0.6105, 0.4913], ["Hf", 0.252, 0.9629, 0.3417], ["O", 0.7526, 0.887, 0.764], ["O", 0.0654, 0.9502, 0.5798], ["Hf", 0.3086, 0.7075, 0.3397], ["O", 0.3338, 0.5257, 0.8981], ["Hf", 0.7153, 0.2024, 0.3799], ["Hf", 0.3755, 0.3552, 0.7292], ["Hf", 0.7339, 0.344, 0.7252], ["O", 0.7516, 0.3617, 0.5655], ["O", 0.7739, 0.8958, 0.4368], ["O", 0.9478, 0.1817, 0.4412], ["O", 0.9577, 0.3683, 0.528], ["Sc", 0.1434, 0.5658, 0.533], ["O", 0.487, 0.7297, 0.299], ["O", 0.4677, 0.0495, 0.3953], ["Hf", 0.3747, 0.8964, 0.4621], ["O", 0.8954, 0.4373, 0.7717], ["O", 0.7298, 0.6962, 0.3092], ["O", 0.7157, 0.1786, 0.4599], ["Hf", 0.9216, 0.1151, 0.3051], ["O", 0.6209, 0.3181, 0.3658], ["Hf", 0.8325, 0.2505, 0.5989], ["O", 0.6102, 0.2432, 0.8014], ["Hf", 0.9963, 0.751, 0.533], ["Hf", 0.4436, 0.2167, 0.42], ["O", 0.1834, 0.5761, 0.8009], ["O", 0.9659, 0.8182, 0.4557], ["O", 0.8907, 0.4049, 0.4133], ["O", 0.0574, 0.6425, 0.5858], ["O", 0.4936, 0.5976, 0.595], ["O", 0.8834, 0.979, 0.2473], ["Hf", 0.011, 0.0132, 0.4192], ["Hf", 0.9935, 0.6557, 0.6592], ["O", 0.5283, 0.5352, 0.6896], ["O", 0.0207, 0.6077, 0.4793], ["Hf", 0.7692, 0.0326, 0.4879], ["Hf", 0.5112, 0.7499, 0.5443], ["O", 0.1349, 0.6257, 0.7007], ["Hf", 0.6222, 0.5107, 0.3483], ["O", 0.2798, 0.2772, 0.5221], ["Sc", 0.7356, 0.6904, 0.4583], ["O", 0.0421, 0.0677, 0.4965], ["O", 0.2301, 0.8065, 0.4008], ["Hf", 0.3943, 0.5663, 0.4335], ["Hf", 0.5875, 0.7157, 0.7352], ["Hf", 0.4424, 0.1019, 0.7508], ["O", 0.3323, 0.6854, 0.4961], ["O", 0.3412, 0.9194, 0.7899], ["O", 0.9754, 0.2233, 0.7567], ["O", 0.8997, 0.1287, 0.5586], ["O", 0.9094, 0.6885, 0.2318], ["O", 0.416, 0.0958, 0.492], ["O", 0.8674, 0.7245, 0.6036], ["O", 0.0944, 0.5736, 0.353], ["O", 0.7854, 0.5263, 0.6788], ["Sc", 0.6623, 0.8282, 0.3531], ["Sc", 0.2189, 0.057, 0.5206], ["O", 0.2754, 0.1285, 0.734], ["O", 0.2573, 0.4546, 0.7364], ["O", 0.0867, 0.846, 0.6818], ["O", 0.1794, 0.4327, 0.4557], ["O", 0.7937, 0.5832, 0.4029], ["O", 0.1309, 0.2607, 0.2655], ["Hf", 0.8645, 0.0504, 0.7184], ["O", 0.34, 0.1195, 0.5908], ["O", 0.4697, 0.7968, 0.7065], ["O", 0.3465, 0.174, 0.3354], ["O", 0.4378, 0.8256, 0.598], ["O", 0.1436, 0.9774, 0.2723], ["Hf", 0.8711, 0.9222, 0.6081], ["O", 0.8955, 0.949, 0.3481], ["O", 0.4756, 0.4504, 0.2909], ["O", 0.7302, 0.8599, 0.5456], ["Hf", 0.6644, 0.5833, 0.6295], ["O", 0.2949, 0.3075, 0.8118], ["O", 0.0363, 0.8175, 0.3478], ["O", 0.2696, 0.4913, 0.3551], ["O", 0.7967, 0.5962, 0.5133], ["Hf", 0.9231, 0.8348, 0.2806], ["O", 0.5058, 0.5442, 0.7863], ["O", 0.3217, 0.8638, 0.2986], ["O", 0.2075, 0.8608, 0.5112], ["O", 0.7117, 0.0336, 0.3417], ["O", 0.5592, 0.9252, 0.4947], ["O", 0.2733, 0.2767, 0.6559], ["O", 0.4151, 0.3866, 0.3997], ["O", 0.8982, 0.2819, 0.3291], ["O", 0.9018, 0.3541, 0.6695], ["Hf", 0.5359, 0.231, 0.5537], ["Hf", 0.2965, 0.7479, 0.7534], ["Hf", 0.8113, 0.422, 0.4868], ["O", 0.1903, 0.4274, 0.5705], ["H", 0.1887, 0.0382, 0.2423], ["H", 0.8281, 0.6058, 0.219], ["H", 0.489, 0.6501, 0.2831], ["H", 0.1405, 0.2768, 0.2274], ["H", 0.6583, 0.2202, 0.8281], ["H", 0.2883, 0.5285, 0.9305], ["H", 0.4946, 0.8102, 0.8311], ["H", 0.2059, 0.2219, 0.8136]]}, "structure_after_r2scan": {"lattice_angstrom": [[11.0, 0.0, 0.0], [-5.5, 9.526, 0.0], [0.0, 0.0, 24.95]], "sites_fractional": [["Mo", 0.2191, 0.638, 0.0868], ["S", 0.8858, 0.3045, 0.0242], ["S", 0.8857, 0.3029, 0.1495], ["Mo", 0.3862, 0.9704, 0.0866], ["S", 0.052, 0.6371, 0.0243], ["S", 0.0531, 0.6378, 0.1498], ["Mo", 0.2199, 0.1375, 0.086], ["S", 0.8851, 0.8031, 0.0245], ["S", 0.8858, 0.805, 0.1496], ["Mo", 0.3865, 0.4705, 0.0871], ["S", 0.0521, 0.137, 0.0237], ["S", 0.0535, 0.1369, 0.1481], ["Mo", 0.5519, 0.8036, 0.0867], ["S", 0.22, 0.4712, 0.0246], ["S", 0.2195, 0.4711, 0.1492], ["Mo", 0.5523, 0.3039, 0.087], ["S", 0.2189, 0.9697, 0.024], ["S", 0.2198, 0.9706, 0.1488], ["Mo", 0.7191, 0.6371, 0.0875], ["S", 0.3868, 0.3048, 0.0239], ["S", 0.3852, 0.3031, 0.1496], ["Mo", 0.8849, 0.9705, 0.0867], ["S", 0.553, 0.6369, 0.0245], ["S", 0.5523, 0.6375, 0.15], ["Mo", 0.7187, 0.1371, 0.0865], ["S", 0.3857, 0.8038, 0.024], ["S", 0.3859, 0.8041, 0.1495], ["Mo", 0.8861, 0.4709, 0.0872], ["S", 0.5522, 0.1376, 0.0241], ["S", 0.5524, 0.1368, 0.1494], ["Mo", 0.0521, 0.8034, 0.087], ["S", 0.7195, 0.471, 0.0247], ["S", 0.719, 0.47, 0.15], ["Mo", 0.0524, 0.3039, 0.0864], ["S", 0.7183, 0.9701, 0.0239], ["S", 0.7178, 0.9705, 0.1489], ["O", 0.3611, 0.0025, 0.6721], ["Hf", 0.3175, 0.521, 0.8176], ["Hf", 0.0379, 0.3884, 0.3809], ["O", 0.5221, 0.3989, 0.5877], ["O", 0.6207, 0.1329, 0.7086], ["O", 0.2117, 0.0682, 0.4178], ["O", 0.5991, 0.1275, 0.5878], ["O", 0.5201, 0.3173, 0.7155], ["O", 0.7498, 0.0488, 0.6406], ["O", 0.7026, 0.7877, 0.6567], ["Hf", 0.9956, 0.6709, 0.397], ["O", 0.4429, 0.7445, 0.7988], ["Hf", 0.2812, 0.3329, 0.3234], ["O", 0.0727, 0.2116, 0.359], ["O", 0.5708, 0.6333, 0.3848], ["Hf", 0.0413, 0.4339, 0.7355], ["Hf", 0.3331, 0.4003, 0.5854], ["O", 0.5839, 0.3551, 0.4741], ["O", 0.9863, 0.0455, 0.665], ["Hf", 0.0688, 0.2799, 0.5029], ["Hf", 0.1934, 0.0573, 0.652], ["Hf", 0.519, 0.974, 0.6459], ["O", 0.4361, 0.7697, 0.3943], ["O", 0.5213, 0.6229, 0.4835], ["Hf", 0.2505, 0.98, 0.3386], ["O", 0.7365, 0.8969, 0.7562], ["O", 0.0442, 0.9595, 0.57], ["Hf", 0.2936, 0.7158, 0.3343], ["O", 0.3239, 0.5318, 0.8943], ["Hf", 0.7016, 0.2156, 0.376], ["Hf", 0.3621, 0.3639, 0.7242], ["Hf", 0.7186, 0.3486, 0.7205], ["O", 0.7358, 0.3693, 0.562], ["O", 0.7599, 0.8982, 0.4293], ["O", 0.9266, 0.2091, 0.4364], ["O", 0.945, 0.3806, 0.525], ["Sc", 0.1349, 0.5789, 0.5275], ["O", 0.4672, 0.7357, 0.2918], ["O", 0.4568, 0.0623, 0.39], ["Hf", 0.3647, 0.9098, 0.4577], ["O", 0.8787, 0.4374, 0.7677], ["O", 0.7123, 0.7208, 0.2986], ["O", 0.6984, 0.1935, 0.4566], ["Hf", 0.908, 0.1263, 0.3015], ["O", 0.6094, 0.3346, 0.3612], ["Hf", 0.817, 0.2561, 0.5935], ["O", 0.5924, 0.244, 0.7959], ["Hf", 0.9829, 0.7584, 0.5293], ["Hf", 0.4336, 0.2344, 0.4159], ["O", 0.1684, 0.58, 0.7979], ["O", 0.954, 0.8232, 0.4531], ["O", 0.8763, 0.422, 0.4078], ["O", 0.0457, 0.6511, 0.5815], ["O", 0.4837, 0.6065, 0.5869], ["O", 0.8823, 0.9948, 0.2431], ["Hf", 0.0011, 0.0002, 0.4097], ["Hf", 0.979, 0.6644, 0.654], ["O", 0.5102, 0.5404, 0.6824], ["O", 0.0084, 0.616, 0.4746], ["Hf", 0.7617, 0.0424, 0.4795], ["Hf", 0.5026, 0.7609, 0.5369], ["O", 0.1163, 0.6326, 0.6975], ["Hf", 0.6306, 0.5342, 0.3338], ["O", 0.2608, 0.2838, 0.5181], ["Sc", 0.72, 0.6929, 0.4511], ["O", 0.0273, 0.0821, 0.4828], ["O", 0.223, 0.8145, 0.3961], ["Hf", 0.3794, 0.571, 0.4272], ["Hf", 0.5727, 0.722, 0.7282], ["Hf", 0.4257, 0.1062, 0.7445], ["O", 0.3235, 0.699, 0.4894], ["O", 0.3246, 0.9225, 0.7827], ["O", 0.968, 0.2306, 0.7513], ["O", 0.8867, 0.1382, 0.551], ["O", 0.9049, 0.6665, 0.2588], ["O", 0.4022, 0.1078, 0.4866], ["O", 0.854, 0.7307, 0.5991], ["O", 0.0781, 0.5849, 0.3463], ["O", 0.7714, 0.5321, 0.6741], ["Sc", 0.6397, 0.8338, 0.3482], ["Sc", 0.2012, 0.0659, 0.5133], ["O", 0.2607, 0.1359, 0.7283], ["O", 0.2491, 0.4722, 0.7316], ["O", 0.0732, 0.8566, 0.6738], ["O", 0.1639, 0.4494, 0.4515], ["O", 0.7906, 0.6083, 0.3918], ["O", 0.119, 0.2761, 0.2647], ["Hf", 0.8478, 0.0618, 0.712], ["O", 0.3219, 0.1265, 0.5848], ["O", 0.4537, 0.8023, 0.7003], ["O", 0.3401, 0.1894, 0.3316], ["O", 0.4246, 0.8312, 0.5913], ["O", 0.1363, 0.993, 0.2703], ["Hf", 0.854, 0.9283, 0.6025], ["O", 0.88, 0.9558, 0.3415], ["O", 0.4599, 0.4599, 0.288], ["O", 0.7205, 0.8709, 0.5383], ["Hf", 0.6499, 0.587, 0.6239], ["O", 0.2776, 0.3149, 0.806], ["O", 0.0318, 0.8505, 0.3513], ["O", 0.2524, 0.5017, 0.3509], ["O", 0.7842, 0.6034, 0.5073], ["Hf", 0.9175, 0.8487, 0.2791], ["O", 0.4923, 0.5503, 0.78], ["O", 0.306, 0.8717, 0.2933], ["O", 0.1954, 0.8698, 0.5064], ["O", 0.6986, 0.0435, 0.3396], ["O", 0.5513, 0.9381, 0.4878], ["O", 0.2577, 0.2863, 0.651], ["O", 0.3699, 0.3793, 0.4021], ["O", 0.8826, 0.2931, 0.3244], ["O", 0.8868, 0.3554, 0.6648], ["Hf", 0.5198, 0.2382, 0.5489], ["Hf", 0.2818, 0.7497, 0.7486], ["Hf", 0.7986, 0.4272, 0.4836], ["O", 0.1786, 0.4402, 0.5648], ["H", 0.1804, 0.0632, 0.2429], ["H", 0.941, 0.6025, 0.2578], ["H", 0.4706, 0.6562, 0.2766], ["H", 0.1312, 0.2893, 0.2264], ["H", 0.6419, 0.2233, 0.8229], ["H", 0.2981, 0.5212, 0.9314], ["H", 0.487, 0.8202, 0.8242], ["H", 0.1887, 0.2289, 0.8076]]}, "definitions": "The barrier for holes is the channel's valence edge less the insulator's, and that for electrons is the insulator's conduction edge less the channel's. By our own rule, the glass's valence edge passes over one filled level for every 20 anions, which in oxides usually puts it 0.2 to 0.7 eV under the highest, and with nitrogen can put it further. Its conduction edge passes over up to as many empty levels that are spread over fewer than ten atoms.", "run_times": ["r²SCAN and HSE06 on the channel in our DFT code, 2 runs (3 to 12 atoms): 8 to 30 s each on 16 vCPUs (AMD EPYC, Intel Xeon).", "melt, quench and vibrations of the glass with PET-MAD, 6 runs (106 atoms): 2,211 to 2,326 s each on 4 vCPUs (AMD EPYC).", "r²SCAN relaxation of the glass in our DFT code, 6 runs (106 atoms): 157 to 809 s each on 16 vCPUs (AMD EPYC, Intel Xeon).", "levels of the glass in our DFT code, once with HSE06 and twice with dielectric-dependent PBE0, 6 runs (106 atoms): 526 to 819 s each on 16 vCPUs (AMD EPYC, Intel Xeon).", "melt and quench of the film with PET-MAD, 16 runs (124 atoms): 1,875 to 2,293 s each on 4 vCPUs (AMD EPYC).", "relaxation of the sheet on the film with PET-MAD and D3, 16 runs (160 atoms): 448 to 923 s each on 4 vCPUs (AMD EPYC).", "r²SCAN+rVV10 relaxation of the stack in our DFT code, 16 runs (160 atoms): 98 to 421 s each on 16 vCPUs (AMD EPYC, Intel Xeon)."]}